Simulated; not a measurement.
{"formula": "BaSrZnN2", "space_group": "I4mm", "property": "electronic permittivity and Born charges", "method": {"name": "HSE06 perturbation theory, with the ions held, on the structure from r²SCAN", "program": "dft", "known_error": "In our tests of HSE06 on 19 crystals without moments, the electronic permittivity was typically 2% from the measured one, and at worst 35% too low."}, "notes": ["The indices and the reflectance, at normal incidence, hold well below the gap and above the vibrations, and the polarisability is by Clausius and Mossotti's relation. A single permittivity is a mean over directions, and the single index and the reflectance follow from the mean electronic permittivity. The principal indices are listed lowest first, and the birefringence is their spread.", "Tensors have x along a and y in the plane of a and b, and a Born tensor is that of the atom at its site's listed position, with a row for each direction of the field. An element's sites are numbered in the structure's order.", "The structure's stability wasn't tested in HSE06."], "caution": "Some of these results are doubtful; see the notes after them.", "structure": {"cell": {"a": 4.03, "c": 12.841}, "sites": [["Ba", "2a", 0, 0, 0], ["Sr", "2a", 0, 0, 0.3144], ["Zn", "2a", 0, 0, 0.6547], ["N", "2a", 0, 0, 0.5131], ["N", "2a", 0, 0, 0.7963]], "relaxed_in": "r²SCAN", "starting_structure": "a calculated one from the Open Quantum Materials Database"}, "values": {"electronic_permittivity": 5.46, "refractive_index": 2.34, "principal_refractive_indices": [2.19, 2.19, 2.605], "birefringence": 0.415, "reflectance_below_the_gap": 0.16, "electronic_polarisability_Å3_per_formula_unit": 14.9, "electronic_permittivity_tensor": [[4.8, 0, 0], [0, 4.8, 0], [0, 0, 6.79]], "born_charges_e": [{"site": "Ba", "mean": 2.72, "tensor": [[2.61, 0, 0], [0, 2.61, 0], [0, 0, 2.93]]}, {"site": "Sr", "mean": 2.51, "tensor": [[2.39, 0, 0], [0, 2.39, 0], [0, 0, 2.74]]}, {"site": "Zn", "mean": 0.7, "tensor": [[-0.15, 0, 0], [0, -0.15, 0], [0, 0, 2.41]]}, {"site": "N1", "mean": -3.06, "tensor": [[-2.64, 0, 0], [0, -2.64, 0], [0, 0, -3.91]]}, {"site": "N2", "mean": -2.87, "tensor": [[-2.22, 0, 0], [0, -2.22, 0], [0, 0, -4.17]]}]}, "ground_state": {"method": "r²SCAN", "program": "dft", "energy_above_hull_meV_per_atom": 33, "magnetic_order": "none"}, "notes_on_the_results": {"notes": ["Where the gap without exact exchange is narrow or closed, as it is here, HSE06's electronic permittivity can be far off.", "The remaining notes are on the crystal's structure and ground state.", "At its size, the gap in r²SCAN is typically 20 to 40% too narrow, by our tests, and can be under half the real one."]}, "run_times": {"this_property": ["HSE06 single point (5 atoms, 72 k-points): 6 s on 16 vCPUs (AMD EPYC).", "HSE06 DFPT permittivity and Born charges with their ground state (5 atoms, 72 k-points, 72-point k-mesh for the field's response in a reduced basis, 600-point k-mesh for the sum of the electric susceptibility, 18-point k-mesh for the exact exchange in that response): 5.4 min on 32 vCPUs (Intel Xeon).", "Together these used 2.9 vCPU-hours."]}}